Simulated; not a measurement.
{"material": "amorphous SiO₂/largely crystalline HfO₂ with an oxide layer of 75% Mo and 25% Pa", "family": "dipole layers between amorphous silica and largely crystalline hafnia", "design": {"dopant": "Pa", "codopant": "Mo", "share": 75}, "added_cations_1e14_per_cm2": {"Mo": 5.44, "Pa": 1.81}, "method": "Learned potentials made this structure. NEP89 quenched the two films, and PET-MAD relaxed them, and then, with every mass set to 25 u, melted the middle of the stack at 5000 K, held it at 3200 K for 4.5 ps, cooled it to 1400 K in 9 ps and then to 100 K, and relaxed it. r²SCAN at 500 eV (PAW, Γ point, dipole correction) then relaxed it for up to 12 steps, towards 0.12 eV/Å. Atoms tagged 0 stayed where the potentials put them, and those tagged 2 moved as one body. The undoped stacks' and crystalline oxides' values were calculated beforehand in the DFT code, with the same PAW files. A threshold shift is the vacuum step of a blank, which is the same stack with a layer of HfO₂, less this stack's.", "check_against_measurements": "This method missed its check: for six elements, differences between mean shifts were 0.32 V off, where 0.25 was allowed and predicting no change gives 0.44. That supports a large change's direction, and not its size. The other quantities are unchecked. No measured shift was compared for Mo. No measured shift was compared for Pa.", "limits": "There is no silicon channel, gate metal or fixed charge, and the layer was put at the interface by hand. The potentials have no explicit long-range electrostatics. PET-MAD's energies favour large dipoles more than r²SCAN's do, so it probably exaggerates differences between layers. The slab's free faces can set its gap. The melt's height is fixed by an assumed volume for each oxide, which the added thickness mostly repeats.", "note": "This is one small glass. Its step scatters from glass to glass by 0.6 to 1.2 V, depending on the layer, so only the mean of many is a prediction. A state's shares are as the DFT code divides it among the atoms, and another division would give other shares.", "zero_of_the_shifts": "The blank only adds HfO₂ to HfO₂, which should shift nothing, yet its vacuum step lies 0.26 ± 0.05 V from that of the stack with no layer, for an unknown cause. So the zero of these shifts is unsure by about that much, and those from the blank were mostly more negative than the measured ones. This layer's mean shift is negative from the blank and positive from the stack with no layer, so the calculation doesn't show which way it moves a threshold.", "threshold_shift_of_all_cells_V": {"mean": -0.238, "standard_error": 0.08, "cells": 124, "mean_from_the_stack_with_no_layer": 0.026}, "r2SCAN": {"vacuum_step_hafnia_less_silica_eV": -0.848, "slab_gap_eV": 2.389, "highest_filled_state_shares": {"O": 0.93, "Si": 0.0, "Hf": 0.06, "Mo": 0.01, "Pa": 0.0}, "lowest_empty_state_shares": {"O": 0.38, "Si": 0.01, "Hf": 0.01, "Mo": 0.55, "Pa": 0.04}, "threshold_shift_V": -0.118, "largest_force_left_eV_per_angstrom": 0.093, "dopants": {"Mo": {"effective_coordination_number": 4.13, "oxygen_bond_angstrom": 1.8, "share_of_its_oxygens_on_Si": 0.08, "share_of_its_oxygens_on_Hf": 0.58}, "Pa": {"effective_coordination_number": 5.05, "oxygen_bond_angstrom": 2.169, "share_of_its_oxygens_on_Si": 0.15, "share_of_its_oxygens_on_Hf": 0.69}}, "Si_O_Si_bridges": 45, "oxygens_on_one_Si": 6, "O_O_bonds": 0}, "HSE06_on_that_structure": {"vacuum_step_hafnia_less_silica_eV": -0.868, "slab_gap_eV": 3.452}, "structure_from_the_learned_potentials": {"cell_angstrom": [10.5, 10.5, 31.0], "elements": "O Si Si Si O O O Si O O O O O O O Si O O Si Si O O Si O O Si O O Si O Si O Si O Si O O O Si O O O O O Si Si O O O Si O O O O Si O O Si O O O O O Si O Si O Si Si Si O O O O Hf O O O Hf Hf O Hf O Hf Hf O O Hf O O O O Hf O O O O Hf Hf O O O Hf O O Hf O O O O Hf O Hf Hf O O Hf Hf Hf O O O O O O O O O Hf O O Hf Hf Hf Hf O O O O Hf O O O O O O O O O Mo O O Pa Mo O O O O O Mo Mo O O Mo O O O O O Pa O O O O Mo", "tags": "0001010110010101001110110111000101111000000100001001010101111010110001011212121111122222121211121222222211212221121212112122121111212212112221111111111111111111111111111111111", "positions_angstrom": [[7.743, 0.365, 5.782], [9.655, 6.299, 8.401], [7.18, 1.645, 6.657], [8.389, 6.725, 11.252], [1.966, 5.513, 5.984], [2.829, 3.931, 9.952], [10.245, 7.582, 7.616], [2.621, 9.456, 10.474], [2.278, 0.477, 10.975], [6.762, 8.245, 5.587], [7.498, 1.3, 8.235], [10.221, 0.346, 11.063], [8.402, 5.485, 7.75], [5.903, 9.679, 12.656], [0.429, 5.288, 8.322], [10.038, 0.17, 12.69], [3.124, 0.401, 7.008], [3.268, 7.054, 7.746], [1.68, 8.44, 12.884], [1.949, 3.74, 11.278], [7.05, 5.804, 11.178], [9.973, 4.476, 6.03], [5.452, 6.034, 11.348], [5.081, 7.225, 12.363], [5.882, 6.712, 7.575], [0.402, 5.775, 12.856], [7.9, 8.168, 11.719], [7.204, 10.222, 10.365], [1.796, 0.036, 7.878], [5.55, 1.588, 6.458], [4.544, 6.226, 8.333], [1.71, 8.358, 11.256], [3.195, 3.532, 8.425], [9.171, 6.759, 9.85], [9.294, 4.636, 15.085], [8.431, 10.452, 12.803], [3.228, 3.999, 14.899], [1.057, 1.199, 8.773], [6.973, 10.341, 8.784], [4.412, 6.795, 5.448], [4.245, 4.676, 7.95], [9.366, 8.758, 5.596], [4.045, 2.17, 8.533], [4.85, 4.718, 12.099], [7.913, 9.271, 6.176], [8.308, 4.665, 6.353], [7.144, 5.593, 5.549], [2.264, 9.379, 8.924], [0.079, 4.622, 14.013], [2.872, 6.86, 6.168], [5.365, 10.351, 8.426], [4.754, 6.333, 9.928], [7.734, 9.245, 7.825], [4.158, 9.161, 10.839], [6.051, 6.814, 5.963], [0.757, 2.712, 10.899], [7.751, 3.126, 6.327], [7.348, 9.666, 11.893], [0.501, 9.476, 13.268], [0.795, 9.228, 19.922], [2.675, 3.162, 12.615], [1.903, 3.441, 7.413], [9.455, 6.204, 12.331], [0.908, 4.65, 6.89], [1.269, 5.153, 11.664], [4.594, 8.767, 12.359], [0.64, 10.018, 6.907], [0.274, 8.526, 6.416], [4.538, 0.976, 7.576], [0.923, 1.199, 10.395], [1.712, 7.989, 5.778], [0.064, 1.457, 13.513], [8.161, 5.747, 14.655], [2.177, 5.847, 23.731], [2.219, 3.72, 20.438], [10.15, 2.352, 23.524], [5.33, 6.679, 19.464], [2.178, 9.348, 23.734], [9.904, 9.373, 21.483], [7.117, 0.565, 19.055], [10.472, 0.143, 17.256], [9.547, 6.078, 21.427], [6.9, 4.332, 17.648], [3.644, 9.346, 25.131], [6.308, 0.604, 24.029], [7.423, 2.355, 23.732], [4.895, 5.853, 23.547], [6.308, 7.601, 24.03], [2.812, 5.581, 20.057], [4.938, 0.6, 25.504], [8.048, 9.416, 18.242], [7.754, 4.104, 25.548], [1.941, 0.456, 19.991], [0.229, 6.151, 19.757], [8.659, 4.163, 21.47], [7.42, 9.353, 23.734], [6.167, 4.278, 21.949], [3.643, 2.346, 25.131], [8.9, 2.352, 25.112], [10.192, 7.602, 25.479], [7.752, 0.604, 25.547], [10.149, 5.851, 23.524], [3.642, 5.847, 25.129], [4.895, 9.352, 23.548], [8.881, 9.12, 15.515], [1.928, 7.436, 20.226], [2.495, 7.596, 25.547], [3.457, 9.774, 20.708], [2.496, 4.097, 25.547], [4.939, 7.598, 25.504], [1.064, 0.597, 24.012], [0.783, 3.975, 21.764], [4.595, 5.699, 21.329], [1.063, 4.097, 24.009], [5.311, 1.21, 18.452], [2.495, 0.596, 25.552], [6.916, 2.949, 16.304], [8.9, 5.851, 25.112], [9.949, 2.098, 17.961], [7.018, 2.219, 20.347], [10.194, 4.098, 25.48], [9.186, 0.933, 19.543], [10.191, 0.601, 25.48], [4.939, 4.1, 25.505], [8.707, 7.844, 21.501], [4.896, 2.354, 23.548], [5.925, 7.656, 21.935], [8.513, 3.233, 15.119], [5.035, 2.553, 21.389], [3.56, 4.038, 21.938], [2.178, 2.345, 23.733], [9.365, 5.885, 18.214], [1.063, 7.598, 24.009], [8.899, 9.351, 25.112], [7.105, 4.215, 19.721], [7.422, 5.852, 23.732], [6.341, 7.761, 14.834], [7.926, 1.617, 17.417], [7.753, 7.601, 25.546], [6.308, 4.102, 24.03], [10.148, 9.351, 23.524], [0.916, 2.245, 19.491], [5.58, 0.519, 21.952], [5.207, 2.032, 16.059], [3.223, 3.077, 17.925], [7.703, 6.857, 17.053], [9.887, 5.087, 16.491], [2.798, 0.36, 18.149], [9.19, 3.76, 18.838], [4.588, 3.815, 13.721], [3.231, 8.871, 13.292], [5.33, 8.81, 17.586], [1.553, 2.494, 14.63], [5.014, 9.212, 21.455], [3.572, 7.532, 21.461], [0.812, 0.613, 21.804], [0.745, 7.547, 21.911], [3.256, 1.928, 20.62], [0.583, 2.707, 16.399], [6.71, 6.374, 15.679], [4.596, 7.342, 17.998], [10.253, 7.654, 17.576], [5.091, 4.052, 19.858], [3.845, 1.608, 17.319], [8.653, 0.435, 21.941], [8.087, 5.976, 19.796], [5.054, 2.234, 13.451], [4.96, 6.213, 16.588], [6.099, 9.48, 20.092], [9.456, 2.236, 21.352], [1.26, 6.994, 13.493], [2.882, 7.726, 18.362], [2.849, 1.24, 15.666], [5.915, 4.518, 14.816], [9.428, 9.191, 17.112]]}, "structure_after_r2SCAN": {"cell_angstrom": [10.5, 10.5, 31.0], "elements": "O Si Si Si O O O Si O O O O O O O Si O O Si Si O O Si O O Si O O Si O Si O Si O Si O O O Si O O O O O Si Si O O O Si O O O O Si O O Si O O O O O Si O Si O Si Si Si O O O O Hf O O O Hf Hf O Hf O Hf Hf O O Hf O O O O Hf O O O O Hf Hf O O O Hf O O Hf O O O O Hf O Hf Hf O O Hf Hf Hf O O O O O O O O O Hf O O Hf Hf Hf Hf O O O O Hf O O O O O O O O O Mo O O Pa Mo O O O O O Mo Mo O O Mo O O O O O Pa O O O O Mo", "tags": "0001010110010101001110110111000101111000000100001001010101111010110001011212121111122222121211121222222211212221121212112122121111212212112221111111111111111111111111111111111", "positions_angstrom": [[7.743, 0.365, 5.782], [9.655, 6.299, 8.401], [7.18, 1.645, 6.657], [8.391, 6.747, 11.248], [1.966, 5.513, 5.984], [2.832, 3.929, 9.952], [10.245, 7.582, 7.616], [2.62, 9.466, 10.473], [2.276, 0.49, 10.964], [6.762, 8.245, 5.587], [7.498, 1.3, 8.235], [10.216, 0.357, 11.06], [8.402, 5.485, 7.75], [5.902, 9.704, 12.649], [0.429, 5.288, 8.322], [10.031, 0.191, 12.69], [3.124, 0.401, 7.008], [3.268, 7.054, 7.746], [1.675, 8.459, 12.883], [1.945, 3.737, 11.274], [7.047, 5.836, 11.178], [9.973, 4.476, 6.03], [5.449, 6.058, 11.345], [5.079, 7.25, 12.36], [5.882, 6.712, 7.575], [0.41, 5.792, 12.847], [7.923, 8.192, 11.73], [7.203, 10.22, 10.361], [1.796, 0.036, 7.878], [5.55, 1.588, 6.458], [4.544, 6.226, 8.333], [1.709, 8.37, 11.257], [3.195, 3.532, 8.425], [9.165, 6.778, 9.84], [9.281, 4.691, 15.076], [8.422, 10.49, 12.799], [3.224, 4.066, 14.856], [1.057, 1.199, 8.773], [6.973, 10.341, 8.784], [4.412, 6.795, 5.448], [4.245, 4.676, 7.95], [9.366, 8.758, 5.596], [4.045, 2.17, 8.533], [4.839, 4.744, 12.083], [7.913, 9.271, 6.176], [8.308, 4.665, 6.353], [7.144, 5.593, 5.549], [2.264, 9.379, 8.924], [0.078, 4.643, 14.004], [2.872, 6.86, 6.168], [5.365, 10.351, 8.426], [4.752, 6.357, 9.923], [7.734, 9.245, 7.825], [4.154, 9.174, 10.839], [6.051, 6.814, 5.963], [0.744, 2.727, 10.876], [7.751, 3.126, 6.327], [7.35, 9.683, 11.896], [0.49, 9.488, 13.254], [0.76, 9.269, 19.896], [2.662, 3.142, 12.606], [1.903, 3.441, 7.413], [9.47, 6.203, 12.301], [0.908, 4.65, 6.89], [1.298, 5.161, 11.675], [4.593, 8.79, 12.358], [0.64, 10.018, 6.907], [0.274, 8.526, 6.416], [4.538, 0.976, 7.576], [0.916, 1.208, 10.392], [1.712, 7.989, 5.778], [0.077, 1.476, 13.503], [8.177, 5.815, 14.632], [2.132, 5.889, 23.7], [2.19, 3.776, 20.424], [10.106, 2.394, 23.493], [5.294, 6.738, 19.415], [2.133, 9.39, 23.702], [9.858, 9.407, 21.455], [7.086, 0.597, 19.049], [10.424, 0.188, 17.24], [9.533, 6.093, 21.401], [6.886, 4.39, 17.622], [3.599, 9.388, 25.1], [6.263, 0.645, 23.998], [7.379, 2.396, 23.701], [4.851, 5.894, 23.516], [6.263, 7.643, 23.998], [2.791, 5.633, 20.053], [4.894, 0.642, 25.473], [7.965, 9.489, 18.118], [7.709, 4.145, 25.517], [1.913, 0.497, 19.976], [0.222, 6.17, 19.725], [8.624, 4.193, 21.445], [7.376, 9.395, 23.703], [6.126, 4.336, 21.911], [3.599, 2.388, 25.1], [8.856, 2.393, 25.081], [10.148, 7.644, 25.448], [7.708, 0.646, 25.516], [10.104, 5.893, 23.493], [3.598, 5.888, 25.098], [4.851, 9.394, 23.517], [8.946, 9.132, 15.441], [1.896, 7.489, 20.187], [2.451, 7.638, 25.516], [3.418, 9.822, 20.648], [2.451, 4.138, 25.516], [4.894, 7.64, 25.473], [1.019, 0.639, 23.981], [0.741, 4.032, 21.744], [4.562, 5.75, 21.302], [1.019, 4.138, 23.978], [5.251, 1.288, 18.505], [2.45, 0.638, 25.521], [6.89, 3.011, 16.289], [8.856, 5.892, 25.08], [9.906, 2.13, 17.948], [7.015, 2.257, 20.344], [10.149, 4.14, 25.449], [9.14, 0.949, 19.524], [10.146, 0.643, 25.448], [4.894, 4.142, 25.474], [8.689, 7.861, 21.493], [4.852, 2.395, 23.517], [5.892, 7.689, 21.902], [8.496, 3.292, 15.113], [5.0, 2.585, 21.354], [3.531, 4.082, 21.909], [2.134, 2.387, 23.702], [9.344, 5.923, 18.199], [1.018, 7.64, 23.978], [8.855, 9.393, 25.081], [7.083, 4.252, 19.714], [7.378, 5.894, 23.701], [6.372, 7.835, 14.81], [7.873, 1.684, 17.412], [7.709, 7.643, 25.515], [6.263, 4.144, 23.999], [10.104, 9.393, 23.493], [0.844, 2.289, 19.502], [5.522, 0.554, 21.924], [5.154, 2.128, 16.098], [3.148, 3.14, 17.956], [7.706, 6.9, 17.028], [9.898, 5.164, 16.463], [2.734, 0.421, 18.114], [9.159, 3.8, 18.805], [4.6, 3.856, 13.715], [3.226, 8.897, 13.289], [5.25, 8.905, 17.566], [1.538, 2.556, 14.626], [4.97, 9.236, 21.428], [3.556, 7.605, 21.426], [0.761, 0.661, 21.771], [0.723, 7.583, 21.877], [3.213, 1.974, 20.61], [0.5, 2.737, 16.344], [6.708, 6.438, 15.649], [4.56, 7.407, 17.952], [10.216, 7.717, 17.602], [5.069, 4.083, 19.825], [3.814, 1.684, 17.358], [8.614, 0.475, 21.92], [8.069, 6.019, 19.765], [5.057, 2.268, 13.469], [4.956, 6.298, 16.53], [6.054, 9.518, 20.064], [9.435, 2.267, 21.332], [1.254, 7.015, 13.494], [2.837, 7.737, 18.316], [2.804, 1.367, 15.673], [5.932, 4.58, 14.777], [9.402, 9.228, 17.068]]}, "run_times": ["melt and quench of 2 cells with the learned potential PET-MAD, 64 runs (175 atoms): 2,319 to 5,600 s each on 4 vCPUs (AMD EPYC, Intel Xeon).", "r²SCAN relaxation, 127 runs (175 atoms): 278 to 2,631 s each on 16 vCPUs (AMD EPYC, Intel Xeon).", "HSE06 single point, 4 runs (175 atoms): 526 to 1,227 s each on 16 vCPUs (AMD EPYC, Intel Xeon)."]}